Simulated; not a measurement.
{"formula": "AcI3", "space_group": "P6_3/m", "property": "band gap", "method": {"name": "HSE06, without phonons or spin–orbit coupling, but for the values that name the coupling", "program": "dft", "known_error": "In our tests on 150 semiconductors to which it gave 1 to 4 eV, HSE06 missed the measured gap by 0.3 eV on average, and was up to about 1 eV too narrow in ionic ones."}, "notes": ["The change that spin–orbit coupling makes to the gap is from HSE06 made self-consistent with it.", "In our tests on 16 gaps under 4 eV, HSE06 with the coupling was 0.2 eV narrower than measured on average, and it can be 1 eV narrower in an ionic crystal."], "values": {"band_gap_eV": 3.73, "gap_type": "direct", "valence_top_at": "Γ", "conduction_bottom_at": "Γ", "least_direct_gap_eV": 3.73, "band_gap_with_spin_orbit_eV": 3.31, "least_direct_gap_with_spin_orbit_eV": 3.31}, "structure": {"cell": {"a": 8.85, "c": 4.931}, "sites": [["Ac", "2c", "1/3", "2/3", 0.25], ["I", "6h", 0.3823, 0.0855, 0.25]], "relaxed_in": "r²SCAN+rVV10", "starting_structure": "a calculated one from the Alexandria database"}, "ground_state": {"method": "r²SCAN+rVV10", "program": "dft", "energy_above_hull_meV_per_atom": 0, "band_gap_eV": 3.26, "band_gap_with_spin_orbit_eV": 2.89, "magnetic_order": "none"}, "run_times": {"this_property": ["HSE06 single point with band energies (8 atoms, 36 k-points, bands at 2 k-points): 20 s on 32 vCPUs (AMD EPYC).", "HSE06 single point (8 atoms, 16 k-points): 11 s on 16 vCPUs (AMD EPYC).", "HSE06+SOC single point (8 atoms, 16 k-points): 2.7 min on 32 vCPUs (AMD EPYC).", "Together these used 99 vCPU-minutes."]}}